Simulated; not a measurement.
{"material": "an amorphous solid of 70.1% TeO₂, 24.9% WO₃, 5.0% ZrO₂ by moles", "nominal_atomic_percent": {"O": 69.22, "Te": 21.57, "W": 7.67, "Zr": 1.54}, "how_its_cells_were_made": "The learned potential PET-MAD-S 1.6 cooled 6 melts of about 100 atoms (starting temperature 2700 to 3000 K) at 59 to 67 K/ps, with its pressure corrected to DFT's, to 45% of their starting temperature, and then to 300 K in a few ps. VASP, in r²SCAN+rVV10 without spin, then relaxed each glass's atoms and volume at 0 K. Springs kept the hot anions from pairing. So fast a quench leaves more disorder than a real glass has, and the composition may really crystallise or unmix.", "cells": 6, "density": {"method": "The volume that VASP's r²SCAN+rVV10 gave after the learned potential's quench.", "known_error": "It was 4% from the measured density (root mean square) in 45 oxide glasses and dense films.", "g_per_cm3": 5.95}, "thermal_conductivity": {"method": "Calculated by the harmonic theory of Allen and Feldman, in r²SCAN+rVV10 without spin, by our plane-wave PAW DFT code. That relaxed each cell's atoms again at its volume, to 0.003 eV/Å, and found its force constants by perturbation theory, at 500 eV and Γ. They were interpolated to 4×4×4 wavevectors, with the long-ranged forces of the Born charges. A mode's diffusivity sums its couplings to the others by the heat flux, and we gave that sum's delta function a Gaussian's standard deviation of 0.94 to 0.99 meV, which is four spacings of the lower half of the modes. The modes have Bose–Einstein statistics, and the structure is frozen at every temperature. Anharmonicity, the long free paths of sound waves, any electrons' heat and a film's interfaces are left out.", "known_error": "It usually reads low, and it failed its check on films. For about 55 bulk oxide glasses at room temperature, it gave a median 0.8 of the measured value, and 0.65 to 1.1 for eight in ten. About a quarter of those were measured as diffusivities, which we multiplied by our own heat capacities. For 19 oxide and nitride films the median was 0.8 too, but that range was 0.5 to 1.6, and it predicted the changes between one laboratory's films no better than assuming none. In–Zn and In–Ga–Zn oxides read 0.45 to 0.75, and no oxide of Hf or Zr could be checked. Other temperatures are nearly unchecked, and the cold values can be much lower still, as Si₃N₄'s was at 100 K.", "numerical_tests": "In tests on three to fourteen oxide cells each, other k-points, a higher cutoff or HSE06 moved the value at 300 K by under 2%. Twice the atoms moved Al₂O₃'s by 2%, and SiO₂'s by −1 ± 8%. VASP's force constants, with our own sum, agreed within 3% in two cells.", "cautions": ["Some of these results are doubtful; see the notes after them."], "at_300_k_w_per_m_k": 0.537, "its_standard_error_over_the_cells": 0.02, "by_cell_at_300_k_w_per_m_k": {"1": 0.525, "2": 0.592, "3": 0.501, "4": 0.485, "5": 0.548, "6": 0.57}, "thermal_diffusivity_at_300_k_mm2_per_s": 0.256, "by_temperature_w_per_m_k": {"100 K": 0.305, "150 K": 0.394, "200 K": 0.457, "250 K": 0.503, "300 K": 0.537, "400 K": 0.581, "500 K": 0.607, "600 K": 0.623}, "notes_on_the_results": {"cautions": ["In cells 2, 3, 4 and 5, some interpolated modes away from Γ are imaginary, and are left out."]}}, "minimum_thermal_conductivity": {"method": "Cahill and Pohl's formula, for comparison, with the speeds of sound from Voigt's averages of VASP's r²SCAN+rVV10 elastic constants. For those a learned potential proposed how the ions follow a strain.", "known_error": "For about 75 oxides and nitrides, the value at 300 K was a median 1.0 times the measured one, and 0.7 to 1.6 for eight in ten. Such cells' Young's moduli average about a fifth under the measured ones, so the speeds are probably a tenth low.", "longitudinal_and_transverse_speeds_km_per_s": [3.17, 1.77], "at_300_k_w_per_m_k": 0.59, "at_high_temperature_w_per_m_k": 0.61}, "thermodynamics": {"method": "Our harmonic sums over the same r²SCAN+rVV10 modes of our DFT code, at constant volume.", "known_error": "They weren't checked against measurements. They leave out anharmonicity, expansion, the glass transition and the configurational entropy.", "heat_capacity_j_per_g_k": {"100 K": 0.169, "150 K": 0.236, "200 K": 0.286, "250 K": 0.324, "300 K": 0.352, "400 K": 0.389, "500 K": 0.411, "600 K": 0.424}, "vibrational_entropy_at_300_k_j_per_k_and_mole_of_atoms": 22.9, "zero_point_energy_mev_per_atom": 66.0}, "vibrations": {"method": "Our sums over the same harmonic r²SCAN+rVV10 modes and Allen–Feldman diffusivities of our DFT code, with the cells pooled. A participation ratio is 1 where all atoms share a mode's energy equally.", "known_error": "They weren't checked against measurements. In four cells of various glasses, VASP's wavenumbers agreed within about 5 cm⁻¹ (root mean square). So small a cell describes the lowest band poorly, and overstates a localised mode's participation ratio.", "columns": ["per cent of the modes", "their mean diffusivity in mm²/s", "per cent of the conductivity at 300 K", "their mean participation ratio at Γ", "per cent of the infrared intensity at Γ, by the Born charges of every cell"], "by_wavenumber_per_cm": {"0 to 100": [14.9, 0.4, 30.2, 0.28, 2.6], "100 to 200": [19.2, 0.253, 23.8, 0.38, 7.6], "200 to 300": [16.6, 0.236, 17.8, 0.37, 13.6], "300 to 400": [13.8, 0.222, 12.6, 0.31, 13.4], "400 to 500": [9.7, 0.132, 4.6, 0.17, 9.7], "500 to 600": [5.4, 0.124, 1.9, 0.11, 14.2], "600 to 700": [7.5, 0.238, 4.3, 0.18, 22.9], "700 to 800": [6.2, 0.305, 3.6, 0.18, 10.0], "800 to 900": [4.1, 0.199, 1.2, 0.13, 4.7], "900 to 1000": [2.3, 0.019, 0.1, 0.04, 1.2], "1000 to 1100": [0.3, 0.004, 0.0, 0.02, 0.1]}}, "dielectric_response": {"method": "Perturbation theory in r²SCAN+rVV10 by our DFT code, on a shifted 2×2×2 mesh, with the ions' part from the harmonic modes at Γ. One soft mode can dominate that part in a cell, so these are medians over every cell.", "known_error": "These weren't themselves checked against measurements. In 356 oxide cells both constants were a median 2% above those of a method in VASP, whose static constant erred by about 25% against measured oxides. That one was 1.6 to 1.8 times too high for five of nine films with much La or Zr, and only 0.4 to 0.6 of the four highest measured constants, those of Nb₂O₅, SrTa₂O₆, LaLuO₃ and a bismuth borate.", "electronic_dielectric_constant": 4.57, "static_dielectric_constant": 26.9, "mean_born_charges_e": {"O": -2.26, "Te": 4.58, "W": 6.2, "Zr": 5.68}}, "run_times": ["r²SCAN+rVV10 relaxation, perturbation theory with a field and Allen–Feldman sums in our DFT code, 6 runs (97 to 101 atoms): 641 to 878 s each on 16 vCPUs (AMD EPYC)."]}